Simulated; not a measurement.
{"formula": "Ni8Ga2Si", "space_group": "C2/m", "property": "Bader charges", "method": {"name": "r²SCAN, with Bader's analysis of the density", "program": "our DFT code", "known_error": "In our tests on over 100 crystals, our DFT code's and VASP's mean charges of an element differed by 0.01 e in the median, and by about 0.3 e at most, in perchlorates, where our DFT code's match a calculation with all the electrons."}, "notes": ["Sites are numbered by element in the order of the structure's list, and are given only where an element's atoms differ by 0.05 e or more.", "A Bader charge is not an oxidation state: in a salt it's usually smaller, and in an alloy it also counts how the atoms share the space.", "Our own script averages the atoms' charges, and gives any maximum of the density on a bond between two like atoms of a non-metal or metalloid to those atoms.", "Electrons between the atoms, as in an electride, count as an atom's unless the density has a maximum there."], "values": {"mean_charges_e": {"Ni": -0.15, "Ga": 0.39, "Si": 0.4}, "charges_of_unlike_sites_e": {"Ni1": -0.14, "Ni2": -0.19, "Ni3": -0.15, "Ni4": -0.11}, "mean_basin_volumes_Å3": {"Ni": 10.9, "Ga": 11.2, "Si": 11.1}}, "structure": {"cell": {"a": 12.551, "b": 3.638, "c": 5.482, "beta": 105.6}, "sites": [["Ni", "4i", 0.0897, 0, 0.449], ["Ni", "4i", 0.1737, 0, 0.916], ["Ni", "4i", 0.358, 0, 0.8103], ["Ni", "4i", 0.4615, 0, 0.2668], ["Ga", "4i", 0.2819, 0, 0.3458], ["Si", "2a", 0, 0, 0]], "relaxed_in": "r²SCAN", "starting_structure": "a calculated one from the Alexandria database"}, "ground_state": {"method": "r²SCAN", "program": "our DFT code", "energy_above_hull_meV_per_atom": 70, "magnetic_order": "none"}, "run_times": {"this_property": ["Our DFT code, r²SCAN single point with Bader charges (11 atoms, 800 k-points): 27 s on 16 vCPUs (AMD EPYC)."]}}